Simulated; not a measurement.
{"formula": "GdNi", "space_group": "Cmcm", "property": "relaxed structure and ground state", "method": {"name": "HSEsol", "program": "dft", "in_general": "The crystal is relaxed with density functional theory in a plane-wave PAW code, using HSEsol, a hybrid of PBEsol with a quarter of exact exchange at short range, with spin. DFT starts from a learned potential's guess (PET-MAD or PET-OMat) where that lies near the starting structure, and from the starting structure too where the guess goes far. A few collinear magnetic orders are tried wherever a moment survives, and the relaxation keeps the starting symmetry unless such an order lowers it. All this is at 0 K, for perfectly ordered crystals, without zero-point energy, spin–orbit coupling, a Hubbard U or long-range dispersion forces. Here r²SCAN relaxes each crystal first and searches its magnetic orders. HSEsol then relaxes it again on a coarser k-mesh, and its energy is corrected to the usual mesh by the change that r²SCAN shows between the two. In HSE06, where we tested it, that leaves an error of about 2 meV per atom in an insulator, and up to 20 in a metal. Where both functionals give a crystal no moments and a gap of over 0.15 eV, and r²SCAN shows that the coarser mesh displaces its structure, that is corrected in the same way.", "caveats": ["Elemental Ni's magnetic order and energy are in doubt, since its d orbitals have several states. In our tests in HSE06, a ferromagnet of lower symmetry lay 0.05 eV per atom below the cubic one that was compared.", "HSEsol keeps HSE06's screening length, which HSE06's authors chose partly by its agreement with 13 solids' measured band gaps."]}, "notes": ["HSEsol began from r²SCAN's result, and ran on a coarser k-mesh. Its energy is corrected to the usual mesh by the change that r²SCAN shows between the two, which in a metal leaves it uncertain by 5 to 20 meV per atom.", "Elemental Ni's magnetic order and energy are in doubt, since its d orbitals have several states. In our tests in HSE06, a ferromagnet of lower symmetry lay 0.05 eV per atom below the cubic one that was compared."], "structure": {"cell": {"a": 3.657, "b": 9.996, "c": 4.318}, "sites": [["Gd", "4c", 0, 0.1376, 0.25], ["Ni", "4c", 0, 0.4258, 0.25]], "relaxed_in": "HSEsol", "starting_structure": "a measured one from the Crystallography Open Database", "before_relaxation": {"space_group": "Cmcm", "cell": {"a": 3.778, "b": 10.365, "c": 4.221}, "sites": [["Gd", "4c", 0, 0.14, 0.25], ["Ni", "4c", 0, 0.428, 0.25]]}}, "values": {"volume_Å3_per_atom": 19.73, "density_g_per_cm3": 9.09, "formation_energy_eV_per_atom": -0.346, "band_gap_eV": 0.0, "magnetic_order": "ferromagnetic", "net_spin_moment_μB_per_formula_unit": 7.36, "largest_atomic_spin_moment_μB": 7.12}, "measured": ["Measured at an unlisted temperature: a = 3.778 Å, b = 10.365 Å and c = 4.221 Å (Blanco et al., Journal of Physics: Condensed Matter 4, 8233, 1992; COD 1539780). The relaxed volume is 4.5% smaller. In the measured cell, the relaxed fractional coordinates put every atom within 0.03 Å of its measured place."], "notes_on_the_results": {"notes": ["Relaxed GdNi: space group Cmcm, 4 atoms in the primitive cell, 19.73 Å³ per atom, 9.09 g/cm³", "Neighbours: Gd has 7 Ni (2 at 2.80, 1 at 2.88 and 4 at 2.90 Å) and 8 Gd (2 at 3.50, 4 at 3.61 and 2 at 3.66 Å). Ni has 2 Ni at 2.62 Å and 7 Gd (2 at 2.80, 1 at 2.88 and 4 at 2.90 Å).", "Formation energy: −0.346 eV per atom, from ferromagnetic hcp Gd (space group P6_3/mmc) and ferromagnetic fcc Ni (space group Fm-3m).", "Magnetism: ferromagnetic, with a net moment of 7.36 μB per formula unit (μ₀M = 2.173 T). The moments within atomic spheres, whose radii are about 0.4 of each atom's shortest bond and so grow with it, are Gd 7.12, Ni −0.13 μB. r²SCAN searched the magnetic orders from ten collinear starts, and its best with opposed spins was then relaxed in HSEsol too. In HSEsol that lies 4.2 meV per Gd above parallel spins, give or take 40 on these k-meshes, which is too little to rank them. In r²SCAN itself, the best order with opposed spins lies 9.1 meV per Gd above parallel spins.", "r²SCAN had relaxed the crystal to 20.36 Å³ per atom.", "Band gap (HSEsol): none, so it is a metal."]}, "run_times": {"this_calculation": ["r²SCAN single point, 11 runs (spin-polarised): from 4 s (4 atoms, 120 k-points) to 20 s (8 atoms, 210 k-points, light settings) on 4 vCPUs, summing to 2.7 min.", "r²SCAN single point, 9 runs (spin-polarised): from 8 s (8 atoms, 270 k-points, light settings) to 38 s (8 atoms, 1,280 k-points) on 16 vCPUs, summing to 2.6 min.", "r²SCAN relaxation, 2 runs (4 atoms, spin-polarised, 6 steps): 31 s (480 k-points) and 92 s (2,560 k-points) on 4 vCPUs (Intel Xeon 6975P-C).", "r²SCAN relaxation (8 atoms, 240 k-points, spin-polarised, 5 steps): 12 s on 16 vCPUs (AMD EPYC).", "HSEsol single point, 4 runs (spin-polarised): from 2.6 min (4 atoms, 288 k-points) to 11 min (8 atoms, 144 k-points) on 16 vCPUs, summing to 25 min.", "PBEsol+U single point, 4 runs (spin-polarised): from 4 s (4 atoms, 36 k-points) to 6 s (8 atoms, 18 k-points) on 4 vCPUs (Intel Xeon), summing to 20 s.", "PBEsol+U search for the lowest filling of the orbitals, 2 runs (spin-polarised, light settings): 7 s (4 atoms, 36 k-points) and 36 s (8 atoms, 18 k-points) on 4 vCPUs (Intel Xeon).", "HSEsol relaxation, 2 runs (spin-polarised): 23 min (4 atoms, 288 k-points, 10 steps) and 60 min (8 atoms, 144 k-points, 6 steps) on 16 vCPUs.", "Together these used 30 vCPU-hours."]}}